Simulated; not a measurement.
{"formula": "InTeI", "space_group": "P2_1/c", "property": "dielectric response", "method": {"name": "r²SCAN perturbation theory for the field, and r²SCAN+rVV10 finite displacements for the vibrations, at 0 K", "program": "dft", "known_error": "In our tests against measurements, in r²SCAN, electronic permittivities of main-group and closed-shell compounds were typically 4% too high (65 crystals), and static ones under 20 were 4% off (85, mostly measured at room temperature)."}, "notes": ["The indices and the reflectance, at normal incidence, hold well below the gap and above the vibrations, and the polarisability is by Clausius and Mossotti's relation. A single permittivity is a mean over directions, and the single index and the reflectance follow from the mean electronic permittivity. The principal indices are listed lowest first, and the birefringence is their spread.", "Tensors have x along a and y in the plane of a and b, and a Born tensor is that of the atom at its site's listed position, with a row for each direction of the field.", "The listed frequencies are harmonic, at Γ and transverse, with each degenerate set given once. Stability away from Γ wasn't calculated.", "The values leave out spin–orbit coupling.", "The remaining notes are on the crystal's structure and ground state.", "The gap in r²SCAN+rVV10 is typically 20 to 30% too narrow, by our tests.", "With spin–orbit coupling a gap in r²SCAN+rVV10 is usually too narrow, so it needn't be nearer the real one than the gap without."], "structure": {"cell": {"a": 8.061, "b": 7.739, "c": 8.412, "beta": 116.94}, "sites": [["In", "4e", 0.0327, 0.1957, 0.3874], ["Te", "4e", 0.1921, 0.6384, 0.9348], ["I", "4e", 0.3362, 0.1101, 0.1004]], "relaxed_in": "r²SCAN+rVV10", "starting_structure": "a measured one from the Crystallography Open Database"}, "values": {"static_permittivity": 10.4, "electronic_permittivity": 6.27, "ionic_permittivity": 4.09, "refractive_index": 2.5, "principal_refractive_indices": [2.257, 2.565, 2.67], "birefringence": 0.414, "reflectance_below_the_gap": 0.184, "electronic_polarisability_Å3_per_formula_unit": 17.8, "static_permittivity_tensor": [[7.66, 0, -3.01], [0, 12.2, 0], [-3.01, 0, 11.2]], "electronic_permittivity_tensor": [[5.27, 0, -0.48], [0, 7.13, 0], [-0.48, 0, 6.4]], "born_charges_e": [{"site": "In", "mean": 2.53, "tensor": [[1.81, 0.51, -0.44], [-0.02, 2.98, -0.45], [-0.5, -0.06, 2.79]]}, {"site": "Te", "mean": -1.19, "tensor": [[-0.72, -0.12, 0.62], [-0.18, -1.3, 0.54], [0.74, 0.73, -1.56]]}, {"site": "I", "mean": -1.33, "tensor": [[-1.09, 0.12, -0.18], [0.28, -1.69, 0.34], [-0.24, 0.44, -1.22]]}], "infrared_active_frequencies_cm-1": [31, 35, 38, 49, 53, 66, 73, 116, 121, 150, 160, 166, 168, 180, 191], "permittivity_that_each_adds": [0.92, 0.0, 0.48, 0.64, 0.61, 0.04, 0.09, 0.0, 0.03, 0.59, 0.02, 0.46, 0.06, 0.01, 0.12], "other_optical_frequencies_cm-1": [25, 27, 33, 42, 46, 48, 50, 67, 72, 80, 118, 134, 138, 141, 177, 180, 183, 185], "highest_polar_longitudinal_frequency_cm-1": 199}, "ground_state": {"method": "r²SCAN+rVV10", "program": "dft", "energy_above_hull_meV_per_atom": 0, "magnetic_order": "none"}, "notes_on_the_results": {"notes": ["Light that passes straight through the layers has indices of 2.559 and 2.670, which differ by 0.111.", "For a field straight across the layers the static permittivity is 5.96. Of the 4.09 that the ions add to the mean permittivity, 0.92 comes from the vibration at 31 cm⁻¹ (kinetic energy 71% I, 18% In and 11% Te), 0.64 from that at 49 cm⁻¹ (80% I and 12% In) and 0.61 from that at 53 cm⁻¹ (71% I, 15% In and 14% Te). The polar vibrations' mean frequency, weighted by what each adds and taken over inverse squares, is 47 cm⁻¹.", "The lowest optical vibration's kinetic energy is 51% I, 26% Te and 23% In, and the highest one's 66% In, 23% Te and 11% I.", "The structure's symmetry forbids piezoelectricity."]}, "run_times": {"this_property": ["r²SCAN+rVV10 finite-difference Γ-point phonons with their ground state (12 atoms, 32 k-points): 91 s on 16 vCPUs (Intel Xeon).", "r²SCAN DFPT permittivity and Born charges with their ground state (12 atoms, 32 k-points, 120-point k-mesh for the density and further k-points of its own for the field's response): 94 s on 16 vCPUs (AMD EPYC).", "Together these used 49 vCPU-minutes."]}}